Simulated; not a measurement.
{"material": "amorphous Si₂N₂O", "defect": "F in place of N", "method": "These results are calculated by density functional theory, in the hybrid HSE06 unless a key names another functional. The film is modelled by 6 periodic cells, with no surface, which were chosen from 32 for a low energy, a wide gap and few dangling bonds. First the learned potential PET-MAD-S 1.6 quenched 1 from the melt at about 60 K/ps, with springs to keep hot anions from pairing; learned NEP potentials quenched 5 from the melt at about 4 K/ps and a chosen density, with springs against gas molecules, and the learned PET-MAD-S 1.6 annealed those. r²SCAN then aged each by keeping whichever of over 100 local disturbances lowered it, and r²SCAN+rVV10 relaxed it to zero stress. Plain r²SCAN then relaxed its atoms once more. Each site is a random N atom of a cell. The film only relaxes about the defect, and isn't melted or annealed with it, so an impurity that was there during growth may be bonded otherwise. Our plane-wave PAW DFT code relaxed each charge at fixed volume and spin, first in r²SCAN (500 eV) from distorted starts and from the neighbouring charges' structures, and then in HSE06 (450 eV) from the best of those, at the k-point (¼, ¼, ¼), with Γ too for the band edges. Spin–orbit coupling and zero-point motion are left out. Charged cells have Kumagai and Oba's correction, and vertical levels that of Gake et al., both in our own code, with the film's dielectric constants from perturbation theory in r²SCAN, at Γ in one to three of its cells.", "known_error": "In our tests, mostly on vacancies, H and main-group guests in oxides and nitrides, a site's thermodynamic level in HSE06 moved by 0.05 eV in VASP at the same structures (root mean square), by 0.2 in a cell four times as large, and by 0.2 with 60% more starts, which moved a mean of six sites by 0.1. Most hardly moved, and a few by 1 eV or more. Those starts moved HSE06's vertical levels by 0.4 eV, and formation energies in both HSE06 and r²SCAN by 0.2, apart from two sites in Si₃N₄. Where we compared them, HSE06's gaps of such cells lay from about 1.5 eV under measured ones (SiO₂ and AlN) to about 1 over (Nb₂O₅), so whether a level near an edge is in a real film's gap isn't settled.", "check_against_measurements": "We found no measured level of an identified defect in an amorphous nitride. In HSE06, eleven vertical levels in amorphous oxides were 0.9 eV from measured absorption, photoemission and detrapping energies (root mean square), which misses our bar of 0.6, though an absorption also has the attraction that these leave out. The error in a change was 1.2 eV, against 2.1 for predicting none. HSE06's thermodynamic levels in two silicate glasses failed against redox potentials in melts: under 80% of pairs were in order, and changes were worse than predicting none. A melt compensates each charge and these cells don't, and the errors follow the defect's charge, by about 1 eV for each unit.", "warnings": ["Some of these results are doubtful; see the notes after them."], "definitions": "A level is the Fermi level at which two relaxed charges are equal in energy, whatever barrier lies between them. A vertical level keeps the atoms of its first charge, and has no attraction between electron and hole. Each method's edges are its own highest filled and lowest empty levels of the same cell with nothing added. They can be tail states, and they and the film's own traps can lie on the miscoordinated atoms that a fast quench leaves. U is the level at which a charge gains an electron less that at which it loses one. It is given only at sites where every carrier is on or beside the defect, so its mean needn't be the difference of the mean levels. A carrier counts as spread if under about half of it lies in a sphere of 15 atoms' volume. So small a cell can't hold a shallow, hydrogen-like state. A state with no unpaired electron is spin-restricted. Each method has its own state of each charge, which is the lowest that it found, except that one with a spread carrier has to be 0.7 eV lower to count, and one with a carrier trapped elsewhere 0.5 eV. Charges that weren't tried can be lower, as the film itself can trap further carriers. A bond is any contact within 0.45 Å of the covalent radii's sum that no third atom bridges at over 80°. Formation energies have the Fermi level at the method's own valence edge, and exchange atoms with F₂ molecules and N₂ molecules. They leave out what the glass itself gained, where undoing the defect shows a gain. An atom's spin or share is that in its Voronoi cell.", "charges_tried": ["+2", "+1", "0", "−1"], "site": "1 of 6", "place_angstrom": [6.95, 2.76, 6.6], "bonds_of_the_N_that_was_there_in_r2scan": "Si at 1.71, Si at 1.73, Si at 1.74 Å", "the_host_cells_atoms_by_number_of_bonds_in_r2scan": {"N": {"3": 44}, "O": {"2": 22}, "Si": {"4": 44}}, "structure_before_relaxing_made_from_the_r2scan_host": {"lattice_angstrom": [[11.022, -0.137, 0.061], [-0.137, 10.921, 0.035], [0.061, 0.035, 10.791]], "positions_angstrom": {"N1": [3.45, 0.89, 3.95], "N2": [7.99, 3.3, 9.17], "N3": [1.53, 9.65, 4.34], "N4": [6.12, 5.06, 7.89], "N5": [3.49, 0.44, 9.02], "N6": [10.26, 2.83, 3.14], "N7": [5.55, 7.4, 6.23], "N8": [6.37, 1.04, 4.39], "N9": [5.03, 4.61, 10.49], "N10": [3.64, 9.05, 10.58], "N11": [4.93, 0.68, 6.58], "N12": [4.88, 2.7, 8.5], "N13": [4.54, 2.79, 2.05], "N14": [6.62, 2.12, 0.44], "N15": [1.38, 8.79, 1.58], "N16": [0.16, 9.2, 6.72], "N17": [6.08, 4.74, 2.17], "N18": [4.64, 6.94, 9.14], "N19": [0.5, 1.02, 10.42], "N20": [4.67, 9.4, 4.94], "N21": [1.73, 7.89, 9.53], "N22": [10.86, 1.03, 7.78], "N23": [0.22, 6.28, 5.93], "N24": [2.53, 2.38, 7.16], "N25": [7.3, 9.43, 4.46], "N26": [10.36, 9.59, 9.31], "N27": [8.84, 5.11, 7.34], "N28": [10.56, 7.89, 3.03], "N29": [3.05, 0.75, 0.91], "N30": [2.53, 7.8, 6.18], "N31": [8.3, 6.75, 2.13], "N32": [10.37, 7.36, 0.24], "N33": [9.1, 0.98, 10.05], "N34": [9.21, 7.87, 5.26], "N35": [0.75, 1.43, 5.12], "N36": [8.6, 5.72, 10.04], "N37": [2.05, 6.96, 3.7], "N38": [0.64, 3.85, 7.04], "N39": [9.26, 0.19, 4.24], "N40": [9.79, 4.44, 0.94], "N41": [3.1, 6.57, 0.95], "N42": [4.09, 9.12, 7.78], "N43": [10.11, 7.2, 8.21], "O44": [8.88, 10.09, 6.84], "O45": [9.87, 9.85, 1.2], "O46": [10.54, 3.34, 9.5], "O47": [2.37, 10.61, 6.56], "O48": [6.84, 0.93, 8.58], "O49": [6.06, 7.17, 3.55], "O50": [3.49, 4.93, 3.18], "O51": [5.25, 3.57, 4.64], "O52": [3.29, 4.76, 8.22], "O53": [2.64, 5.07, 5.75], "O54": [0.96, 5.16, 2.22], "O55": [7.74, 3.3, 3.99], "O56": [2.48, 2.73, 9.91], "O57": [1.22, 2.88, 1.32], "O58": [0.76, 0.7, 2.84], "O59": [7.61, 0.08, 2.02], "O60": [5.17, 0.2, 2.26], "O61": [9.73, 3.52, 5.61], "O62": [5.55, 10.76, 10.72], "O63": [5.86, 6.99, 0.84], "O64": [9.43, 5.41, 3.97], "O65": [7.38, 7.38, 8.23], "Si66": [5.92, 6.76, 7.84], "Si67": [9.25, 3.81, 4.11], "Si68": [10.39, 4.69, 6.56], "Si69": [5.65, 3.52, 0.91], "Si70": [5.9, 1.73, 7.52], "Si71": [6.59, 2.67, 4.93], "Si72": [6.59, 6.4, 2.18], "Si73": [6.31, 0.56, 1.16], "Si74": [4.82, 4.06, 3.15], "Si75": [1.79, 0.45, 4.12], "Si76": [10.37, 7.54, 6.53], "Si77": [-0.01, 8.1, 9.4], "Si78": [3.89, 10.71, 10.58], "Si79": [7.62, 0.06, 3.66], "Si80": [3.29, 2.1, 8.67], "Si81": [8.79, 9.6, 5.28], "Si82": [3.92, 1.23, 2.32], "Si83": [9.26, 6.14, 0.75], "Si84": [4.81, 4.37, 8.78], "Si85": [4.87, 0.24, 4.88], "Si86": [9.22, 4.12, 10.12], "Si87": [6.03, 8.3, 4.73], "Si88": [10.08, 10.69, 10.61], "Si89": [1.87, 6.44, 5.35], "Si90": [4.15, 8.36, 6.25], "Si91": [1.65, 9.28, 5.99], "Si92": [9.28, 7.0, 3.66], "Si93": [0.86, 2.12, 6.69], "Si94": [7.5, 4.04, 7.65], "Si95": [10.61, 1.26, 3.86], "Si96": [2.34, 4.12, 7.06], "Si97": [3.67, 10.72, 7.55], "Si98": [4.69, 6.29, 10.82], "Si99": [10.53, 1.73, 9.34], "Si100": [10.69, 8.48, 1.47], "Si101": [2.33, 8.04, 0.41], "Si102": [8.66, 6.42, 8.5], "Si103": [7.6, 1.76, 9.76], "Si104": [0.05, 3.86, 1.82], "Si105": [10.28, 10.24, 7.7], "Si106": [1.23, 8.39, 3.25], "Si107": [1.76, 1.75, 0.3], "Si108": [2.42, 5.86, 2.42], "Si109": [3.47, 8.23, 9.07], "F110": [6.95, 2.76, 6.6]}}, "gap_in_hse06_ev": 5.14, "gap_in_r2scan_ev": 4.16, "levels": [{"charges": "+2/+1", "above_valence_edge_in_hse06_ev": 2.18, "below_conduction_edge_in_hse06_ev": 2.96, "above_valence_edge_in_r2scan_ev": 1.42, "notes_on_hse06": ["Here the spin changes on the atoms beside the F, and hardly on the F itself."]}, {"charges": "+1/0", "above_valence_edge_in_hse06_ev": 0.77, "below_conduction_edge_in_hse06_ev": 4.36, "above_valence_edge_in_r2scan_ev": 0.16, "notes_on_hse06": ["Here the spin changes on the atoms beside the F, and hardly on the F itself."]}, {"charges": "0/−1", "above_valence_edge_in_hse06_ev": 4.46, "below_conduction_edge_in_hse06_ev": 0.68, "above_valence_edge_in_r2scan_ev": 3.66, "notes_on_hse06": ["Here the spin changes on the atoms beside the F, and hardly on the F itself."]}, {"charges": "+2/0", "above_valence_edge_in_hse06_ev": 1.47, "below_conduction_edge_in_hse06_ev": 3.66, "above_valence_edge_in_r2scan_ev": 0.79}], "vertical_levels": [{"from_charge": "+1", "to_charge": "+2", "above_valence_edge_in_hse06_ev": 0.41, "below_conduction_edge_in_hse06_ev": 4.72}, {"from_charge": "+1", "to_charge": "0", "above_valence_edge_in_hse06_ev": 4.2, "below_conduction_edge_in_hse06_ev": 0.93}, {"from_charge": "−1", "to_charge": "0", "above_valence_edge_in_hse06_ev": 2.56, "below_conduction_edge_in_hse06_ev": 2.57}], "u_by_charge_in_hse06_ev": {"+1": -1.4, "0": 3.68}, "states_in_hse06": [{"charge": "+2", "unpaired_electrons": 0, "lowest_of_the_charges_tried_at_fermi_levels": "below 1.47 eV", "formation_energy_in_hse06_ev": -2.64, "formation_energy_in_r2scan_ev": -1.23, "correction_included_in_hse06_ev": 0.94, "bonds_of_the_added_F": "Si at 1.79, Si at 1.82 Å", "unpaired_electrons_tried_in_either_method": [0], "starts": {"HSE06": 1, "r²SCAN": 8}, "largest_force_ev_per_angstrom": 0.034, "relaxed_positions_of_atoms_that_moved_over_0.15_angstrom": {"N5": [3.9, 0.55, 8.95], "O47": [2.21, 10.61, 6.66], "Si70": [5.44, 1.29, 8.04], "Si71": [6.57, 2.67, 4.78], "Si94": [7.53, 4.17, 7.77], "F110": [7.08, 2.97, 6.47]}}, {"charge": "+1", "unpaired_electrons": 1, "carriers": "on or beside the defect", "formation_energy_in_hse06_ev": -0.46, "formation_energy_in_r2scan_ev": 0.19, "correction_included_in_hse06_ev": 0.29, "bonds_of_the_added_F": "Si at 1.69, Si at 1.76 Å", "atoms_with_most_spin": [{"atom": "Si94", "spin": 0.55, "from_the_added_atom_angstrom": 2.6, "bonds": "N at 1.73, N at 1.73, N at 1.73 Å"}, {"atom": "F110", "spin": 0.12}], "other_minima": [{"uncorrected_energy_over_this_in_hse06_ev": 0.08, "unpaired_electrons": 1}], "unpaired_electrons_tried_in_either_method": [1], "starts": {"HSE06": 2, "r²SCAN": 16}, "largest_force_ev_per_angstrom": 0.041, "relaxed_positions_of_atoms_that_moved_over_0.15_angstrom": {"N2": [8.0, 3.4, 9.38], "N8": [6.31, 0.88, 4.21], "N27": [8.91, 5.19, 7.46], "O48": [6.97, 1.08, 8.46], "O59": [7.56, -0.07, 1.92], "O60": [5.1, 0.11, 2.12], "Si71": [6.49, 2.49, 4.56], "Si79": [7.62, -0.09, 3.55], "Si94": [7.6, 4.16, 7.88], "F110": [6.75, 2.36, 6.23]}}, {"charge": "0", "unpaired_electrons": 0, "carriers": "on or beside the defect", "lowest_of_the_charges_tried_at_fermi_levels": "above 1.47 eV and below 4.46 eV", "formation_energy_in_hse06_ev": 0.31, "formation_energy_in_r2scan_ev": 0.35, "bonds_of_the_added_F": "Si at 1.59 Å", "shortest_new_or_shortened_unbridged_contacts_between_the_films_cations": ["Si70–Si71 at 2.37 Å"], "unpaired_electrons_tried_in_either_method": [0, 2], "starts": {"HSE06": 1, "r²SCAN": 27}, "largest_force_ev_per_angstrom": 0.051, "relaxed_positions_of_atoms_that_moved_over_0.15_angstrom": {"N2": [7.97, 3.42, 9.41], "N8": [6.28, 0.94, 4.31], "N11": [4.86, 0.55, 6.53], "N27": [8.98, 5.22, 7.46], "O48": [6.91, 1.14, 8.35], "O55": [7.7, 3.17, 4.35], "O61": [9.91, 3.62, 5.6], "O64": [9.25, 5.4, 4.01], "Si70": [5.84, 1.76, 7.25], "Si71": [6.4, 2.5, 5.07], "Si94": [7.71, 4.19, 7.91], "Si102": [8.75, 6.53, 8.57], "F110": [7.97, 2.97, 6.94]}}, {"charge": "−1", "unpaired_electrons": 1, "carriers": "on or beside the defect", "lowest_of_the_charges_tried_at_fermi_levels": "above 4.46 eV", "formation_energy_in_hse06_ev": 4.76, "formation_energy_in_r2scan_ev": 4.01, "correction_included_in_hse06_ev": 0.26, "bonds_of_the_added_F": "Si at 1.70 Å", "shortest_new_or_shortened_unbridged_contacts_between_the_films_cations": ["Si70–Si71 at 2.36 Å", "Si70–Si94 at 2.66 Å"], "atoms_with_most_spin": [{"atom": "Si94", "spin": 0.36, "from_the_added_atom_angstrom": 1.7, "bonds": "F at 1.70, N at 1.76, N at 1.78, N at 1.87, Si at 2.66 Å"}, {"atom": "Si70", "spin": 0.16, "from_the_added_atom_angstrom": 2.8, "bonds": "O at 1.66, N at 1.74, N at 1.79, Si at 2.36, Si at 2.66 Å"}, {"atom": "Si71", "spin": 0.1, "from_the_added_atom_angstrom": 3.0, "bonds": "O at 1.63, O at 1.65, N at 1.74, Si at 2.36 Å"}], "unpaired_electrons_tried_in_either_method": [1], "starts": {"HSE06": 1, "r²SCAN": 14}, "largest_force_ev_per_angstrom": 0.01, "relaxed_positions_of_atoms_that_moved_over_0.15_angstrom": {"N2": [7.9, 3.4, 9.45], "O48": [6.87, 1.09, 8.43], "O55": [7.76, 3.23, 4.43], "O61": [10.08, 3.66, 5.48], "O64": [9.25, 5.42, 3.97], "Si70": [5.95, 1.9, 7.31], "Si71": [6.45, 2.51, 5.09], "Si94": [7.65, 3.89, 7.77], "F110": [8.6, 2.64, 7.12]}}], "notes_on_the_results": {"warnings": ["In Si₃N₄, in both HSE06 and r²SCAN, a longer search lowered a few sites of defects in place of N by 2 eV or more, as the network rebonded about them, so these formation energies are the least settled."]}}